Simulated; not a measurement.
{"material": "amorphous SiO₂/largely crystalline HfO₂ with an oxide layer of 50% La and 50% Pa", "family": "dipole layers between amorphous silica and largely crystalline hafnia", "design": {"dopant": "La", "codopant": "Pa", "share": 50}, "added_cations_1e14_per_cm2": {"La": 3.63, "Pa": 3.63}, "method": "Learned potentials made this structure. NEP89 quenched the two films, and PET-MAD relaxed them, and then, with every mass set to 25 u, melted the middle of the stack at 5000 K, held it at 3200 K for 4.5 ps, cooled it to 1400 K in 9 ps and then to 100 K, and relaxed it. r²SCAN at 500 eV (PAW, Γ point, dipole correction) then relaxed it for up to 12 steps, towards 0.12 eV/Å. Atoms tagged 0 stayed where the potentials put them, and those tagged 2 moved as one body. The undoped stacks' and crystalline oxides' values were calculated beforehand in the DFT code, with the same PAW files. A threshold shift is the vacuum step of a blank, which is the same stack with a layer of HfO₂, less this stack's.", "check_against_measurements": "This method missed its check: for six elements, differences between mean shifts were 0.32 V off, where 0.25 was allowed and predicting no change gives 0.44. That supports a large change's direction, and not its size. The other quantities are unchecked. No measured shift was compared for Pa.", "limits": "There is no silicon channel, gate metal or fixed charge, and the layer was put at the interface by hand. The potentials have no explicit long-range electrostatics. PET-MAD's energies favour large dipoles more than r²SCAN's do, so it probably exaggerates differences between layers. The slab's free faces can set its gap. The melt's height is fixed by an assumed volume for each oxide, which the added thickness mostly repeats.", "note": "This is one small glass. Its step scatters from glass to glass by 0.6 to 1.2 V, depending on the layer, so only the mean of many is a prediction. A state's shares are as the DFT code divides it among the atoms, and another division would give other shares.", "zero_of_the_shifts": "The blank only adds HfO₂ to HfO₂, which should shift nothing, yet its vacuum step lies 0.26 ± 0.05 V from that of the stack with no layer, for an unknown cause. So the zero of these shifts is unsure by about that much, and those from the blank were mostly more negative than the measured ones.", "threshold_shift_of_all_cells_V": {"mean": -0.387, "standard_error": 0.07, "cells": 128, "mean_from_the_stack_with_no_layer": -0.122}, "r2SCAN": {"vacuum_step_hafnia_less_silica_eV": -0.832, "slab_gap_eV": 3.078, "highest_filled_state_shares": {"O": 0.92, "Si": 0.01, "Hf": 0.01, "Pa": 0.02, "La": 0.04}, "lowest_empty_state_shares": {"O": 0.11, "Si": 0.0, "Hf": 0.01, "Pa": 0.87, "La": 0.01}, "threshold_shift_V": -0.223, "largest_force_left_eV_per_angstrom": 0.078, "dopants": {"La": {"effective_coordination_number": 5.02, "oxygen_bond_angstrom": 2.409, "share_of_its_oxygens_on_Si": 0.4, "share_of_its_oxygens_on_Hf": 0.65}, "Pa": {"effective_coordination_number": 5.65, "oxygen_bond_angstrom": 2.204, "share_of_its_oxygens_on_Si": 0.14, "share_of_its_oxygens_on_Hf": 0.86}}, "Si_O_Si_bridges": 45, "oxygens_on_one_Si": 7, "O_O_bonds": 0}, "structure_from_the_learned_potentials": {"cell_angstrom": [10.5, 10.5, 30.0], "elements": "O Si O O O Si Si Si Si O O Si O O Si O O Si O O O Si O O O O O Si Si Si O O O O O Si O Si O Si O O O Si Si O O O Si Si O O Si O Si O O O O O O Si O O Si O O O O O O Si Hf O O Hf O Hf O Hf O O Hf O Hf O O O O O Hf Hf Hf O O Hf O O O Hf O Hf O Hf O O O O Hf Hf Hf Hf O Hf O O O Hf O O O O O Hf O Hf O O O O Hf O O O O Hf O O O O O Hf O O Pa O O La La O O O O La O O O O O O O O La Pa O O Pa Pa", "tags": "000101101000011110101101111000110100010111000001100111101000011001010111222211211122221111112221221122221111221112222112212122111112211121222211111111111111111111111111", "positions_angstrom": [[9.705, 2.914, 5.446], [5.353, 4.503, 6.857], [2.316, 9.972, 5.971], [6.124, 3.808, 10.741], [0.91, 6.389, 7.787], [9.138, 6.097, 12.042], [4.439, 9.699, 13.876], [0.956, 6.766, 6.187], [1.486, 7.079, 11.779], [6.154, 0.969, 8.052], [7.594, 1.298, 5.884], [10.492, 2.656, 8.596], [0.578, 3.699, 7.501], [7.903, 8.714, 10.384], [4.9, 2.784, 10.946], [1.499, 7.267, 10.176], [1.909, 10.221, 10.618], [9.18, 1.547, 6.223], [5.316, 10.18, 10.298], [6.654, 5.392, 6.478], [1.203, 3.469, 11.842], [2.035, 10.027, 12.242], [1.204, 1.643, 8.974], [3.546, 10.418, 12.664], [1.377, 5.134, 18.025], [5.408, 1.745, 12.077], [7.958, 6.657, 12.906], [7.882, 5.614, 7.483], [3.874, 9.891, 6.507], [2.011, 6.292, 8.972], [0.056, 6.816, 12.495], [6.411, 6.385, 10.077], [5.508, 2.968, 6.34], [2.435, 5.81, 12.122], [10.183, 0.298, 5.873], [0.75, 9.684, 6.436], [4.953, 0.424, 5.805], [7.805, 7.233, 9.772], [9.308, 1.839, 7.821], [2.357, 4.426, 11.28], [9.912, 10.426, 10.2], [3.704, 3.608, 11.666], [0.666, 5.363, 5.364], [6.073, 1.426, 6.487], [3.725, 6.947, 6.67], [9.153, 5.271, 6.638], [5.13, 4.514, 8.478], [2.221, 4.835, 9.704], [10.081, 3.212, 11.667], [10.303, 4.247, 6.18], [4.221, 5.457, 6.212], [9.893, 3.141, 10.035], [0.844, 0.093, 9.443], [7.568, 0.611, 11.197], [6.322, 4.844, 9.544], [3.804, 10.355, 8.072], [9.634, 2.063, 12.672], [2.442, 7.147, 5.734], [4.506, 8.368, 6.432], [0.769, 9.697, 8.07], [0.193, 8.203, 5.97], [6.049, 0.296, 11.62], [5.898, 9.777, 12.834], [7.91, 7.113, 8.134], [4.909, 0.551, 9.021], [1.034, 0.274, 13.22], [7.689, 4.542, 8.704], [4.378, 1.979, 9.654], [3.37, 6.848, 8.266], [1.964, 8.399, 12.54], [9.32, 4.518, 12.223], [8.704, 9.945, 11.166], [0.915, 6.58, 24.197], [0.907, 2.578, 22.629], [0.915, 5.103, 22.813], [4.413, 1.326, 24.21], [2.574, 6.915, 20.004], [2.668, 5.187, 16.444], [2.664, 5.429, 24.629], [3.479, 2.057, 17.78], [7.886, 0.505, 14.939], [9.619, 3.792, 20.982], [6.162, 3.989, 23.103], [6.165, 0.177, 24.636], [0.911, 1.322, 24.209], [7.911, 10.356, 22.815], [4.391, 4.832, 15.376], [2.676, 9.236, 21.017], [5.355, 6.322, 20.482], [8.909, 7.473, 16.095], [8.089, 3.076, 19.605], [5.276, 1.318, 21.017], [7.913, 6.578, 24.2], [4.41, 7.826, 22.622], [0.913, 10.358, 22.808], [1.0, 8.162, 20.358], [2.662, 2.619, 24.584], [7.908, 2.579, 22.624], [2.514, 3.09, 16.192], [9.826, 0.76, 14.227], [6.165, 7.869, 24.577], [7.912, 1.327, 24.208], [4.414, 10.354, 22.821], [2.663, 3.987, 23.108], [7.77, 7.998, 19.497], [8.121, 10.03, 17.934], [6.396, 6.317, 17.198], [10.137, 1.991, 15.872], [6.163, 9.241, 23.105], [9.662, 9.243, 23.094], [7.542, 7.883, 17.446], [4.511, 4.582, 20.121], [7.516, 4.22, 15.46], [4.414, 6.574, 24.204], [2.657, 7.872, 24.575], [9.655, 2.623, 24.586], [7.909, 7.829, 22.615], [4.244, 7.984, 20.396], [1.559, 2.302, 18.695], [9.664, 5.434, 24.627], [4.412, 5.102, 22.814], [4.588, 8.441, 18.496], [9.663, 7.874, 24.565], [6.007, 4.442, 16.638], [4.41, 2.575, 22.624], [2.662, 9.24, 23.1], [2.721, 4.183, 20.934], [9.667, 9.21, 21.002], [7.069, 1.313, 20.175], [2.492, 0.367, 17.204], [8.236, 6.511, 20.7], [9.664, 0.179, 24.625], [6.163, 5.427, 24.628], [5.044, 0.506, 17.802], [0.681, 9.289, 18.694], [8.166, 10.104, 19.95], [2.658, 0.177, 24.628], [9.638, 3.732, 18.373], [7.912, 5.106, 22.812], [0.915, 7.828, 22.611], [6.16, 2.62, 24.579], [9.661, 3.991, 23.108], [5.993, 3.466, 20.954], [4.074, 1.992, 19.741], [3.932, 9.027, 16.658], [10.174, 6.487, 20.318], [7.066, 2.879, 17.852], [0.838, 7.892, 15.102], [9.643, 4.303, 16.098], [6.358, 9.081, 16.367], [2.87, 9.405, 14.91], [5.93, 9.662, 20.957], [10.474, 9.948, 15.781], [7.351, 8.376, 14.174], [9.443, 1.19, 19.362], [4.87, 0.422, 14.916], [2.662, 7.279, 16.558], [7.648, 5.065, 19.634], [9.028, 6.406, 10.443], [4.935, 8.251, 14.428], [5.069, 2.51, 16.273], [4.188, 4.302, 18.164], [3.843, 2.626, 14.402], [6.659, 0.864, 16.601], [1.087, 5.516, 15.268], [9.06, 9.618, 12.718], [0.304, 0.623, 17.669], [0.788, 4.201, 19.709]]}, "structure_after_r2SCAN": {"cell_angstrom": [10.5, 10.5, 30.0], "elements": "O Si O O O Si Si Si Si O O Si O O Si O O Si O O O Si O O O O O Si Si Si O O O O O Si O Si O Si O O O Si Si O O O Si Si O O Si O Si O O O O O O Si O O Si O O O O O O Si Hf O O Hf O Hf O Hf O O Hf O Hf O O O O O Hf Hf Hf O O Hf O O O Hf O Hf O Hf O O O O Hf Hf Hf Hf O Hf O O O Hf O O O O O Hf O Hf O O O O Hf O O O O Hf O O O O O Hf O O Pa O O La La O O O O La O O O O O O O O La Pa O O Pa Pa", "tags": "000101101000011110101101111000110100010111000001100111101000011001010111222211211122221111112221221122221111221112222112212122111112211121222211111111111111111111111111", "positions_angstrom": [[9.705, 2.914, 5.446], [5.353, 4.503, 6.857], [2.316, 9.972, 5.971], [6.146, 3.768, 10.727], [0.91, 6.389, 7.787], [9.123, 5.953, 11.974], [4.54, 9.413, 13.743], [0.956, 6.766, 6.187], [1.425, 7.04, 11.752], [6.154, 0.969, 8.052], [7.594, 1.298, 5.884], [10.492, 2.656, 8.596], [0.578, 3.699, 7.501], [7.992, 8.657, 10.382], [4.925, 2.752, 10.937], [1.45, 7.257, 10.157], [1.978, 10.192, 10.559], [9.18, 1.547, 6.223], [5.379, 10.135, 10.236], [6.654, 5.392, 6.478], [1.225, 3.47, 11.804], [2.125, 9.979, 12.173], [1.204, 1.643, 8.974], [3.698, 10.137, 12.504], [1.578, 4.838, 17.738], [5.441, 1.658, 12.028], [7.874, 6.507, 12.736], [7.882, 5.614, 7.483], [3.874, 9.891, 6.507], [2.011, 6.292, 8.972], [0.024, 6.67, 12.483], [6.432, 6.367, 10.084], [5.508, 2.968, 6.34], [2.464, 5.83, 12.082], [10.183, 0.298, 5.873], [0.75, 9.684, 6.436], [4.953, 0.424, 5.805], [7.845, 7.181, 9.773], [9.308, 1.839, 7.821], [2.392, 4.423, 11.274], [9.956, 10.437, 10.162], [3.731, 3.572, 11.664], [0.666, 5.363, 5.364], [6.073, 1.426, 6.487], [3.725, 6.947, 6.67], [9.153, 5.271, 6.638], [5.13, 4.514, 8.478], [2.254, 4.834, 9.694], [10.12, 3.138, 11.638], [10.303, 4.247, 6.18], [4.221, 5.457, 6.212], [9.892, 3.142, 10.015], [0.885, 0.093, 9.425], [7.636, 0.559, 11.178], [6.326, 4.831, 9.546], [3.804, 10.355, 8.072], [9.722, 1.927, 12.581], [2.442, 7.147, 5.734], [4.506, 8.368, 6.432], [0.769, 9.697, 8.07], [0.193, 8.203, 5.97], [6.118, 0.21, 11.565], [6.025, 9.637, 12.729], [7.91, 7.113, 8.134], [4.909, 0.551, 9.021], [1.331, 0.437, 13.158], [7.689, 4.542, 8.704], [4.363, 1.957, 9.66], [3.37, 6.848, 8.266], [1.784, 8.402, 12.511], [9.294, 4.387, 12.221], [8.785, 9.907, 11.123], [1.248, 6.268, 23.911], [1.24, 2.266, 22.343], [1.248, 4.792, 22.527], [4.746, 1.014, 23.924], [2.818, 6.592, 19.696], [2.947, 4.929, 16.214], [2.998, 5.118, 24.344], [3.752, 1.794, 17.567], [8.05, 0.291, 14.817], [9.882, 3.599, 20.723], [6.495, 3.678, 22.817], [6.498, -0.134, 24.35], [1.244, 1.011, 23.923], [8.244, 10.045, 22.529], [4.616, 4.505, 15.09], [2.984, 8.92, 20.723], [5.594, 5.922, 20.194], [9.114, 7.173, 15.996], [8.379, 2.788, 19.379], [5.621, 1.019, 20.738], [8.246, 6.267, 23.914], [4.743, 7.515, 22.336], [1.246, 10.046, 22.522], [1.286, 7.899, 20.052], [2.995, 2.308, 24.298], [8.241, 2.268, 22.338], [2.722, 2.803, 16.008], [9.994, 0.61, 14.11], [6.498, 7.557, 24.291], [8.245, 1.016, 23.922], [4.747, 10.042, 22.535], [2.996, 3.676, 22.822], [8.065, 7.63, 19.322], [8.255, 9.696, 17.772], [6.543, 6.029, 16.967], [10.318, 1.789, 15.735], [6.496, 8.929, 22.819], [9.995, 8.932, 22.808], [7.7, 7.572, 17.3], [4.826, 4.162, 19.834], [7.81, 4.011, 15.227], [4.747, 6.262, 23.919], [2.99, 7.56, 24.289], [9.988, 2.312, 24.3], [8.242, 7.517, 22.329], [4.487, 7.56, 20.127], [1.874, 2.038, 18.517], [9.997, 5.123, 24.341], [4.745, 4.791, 22.528], [4.953, 8.125, 18.302], [9.996, 7.563, 24.279], [6.254, 4.171, 16.323], [4.743, 2.264, 22.338], [2.995, 8.928, 22.814], [3.032, 3.891, 20.661], [9.992, 8.886, 20.726], [7.356, 1.017, 19.827], [2.737, 0.093, 17.006], [8.617, 6.121, 20.467], [9.997, -0.132, 24.339], [6.496, 5.116, 24.342], [5.244, 0.212, 17.635], [0.956, 8.98, 18.382], [8.395, 9.738, 19.764], [2.991, -0.134, 24.342], [9.987, 3.348, 18.198], [8.246, 4.795, 22.526], [1.248, 7.517, 22.325], [6.493, 2.309, 24.293], [9.994, 3.68, 22.823], [6.386, 3.15, 20.689], [4.441, 1.832, 19.505], [4.206, 8.749, 16.498], [10.532, 6.166, 19.979], [7.361, 2.635, 17.606], [1.023, 7.65, 15.106], [9.916, 4.114, 15.967], [6.539, 8.816, 16.2], [3.052, 9.078, 14.733], [6.336, 9.398, 20.695], [10.679, 9.766, 15.59], [7.502, 8.24, 14.033], [9.743, 0.822, 19.129], [4.996, 0.1, 14.832], [2.976, 6.992, 16.439], [7.951, 4.791, 19.307], [9.067, 6.296, 10.378], [5.126, 7.978, 14.248], [5.348, 2.218, 16.081], [4.412, 4.011, 17.88], [3.952, 2.261, 14.222], [6.896, 0.617, 16.505], [1.36, 5.272, 15.061], [9.25, 9.54, 12.631], [0.601, 0.424, 17.497], [1.104, 3.975, 19.485]]}, "run_times": ["melt and quench of 2 cells with the learned potential PET-MAD, 64 runs (168 atoms): 1,933 to 6,230 s each on 4 vCPUs (AMD EPYC, Intel Xeon).", "r²SCAN relaxation, 128 runs (168 atoms): 371 to 2,107 s each on 16 vCPUs (AMD EPYC, Intel Xeon).", "HSE06 single point, 4 runs (168 atoms): 621 to 896 s each on 16 vCPUs (AMD EPYC, Intel Xeon)."]}